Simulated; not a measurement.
{"material": "amorphous Nb₀.₉Ti₀.₁O₂.₄₅ on GaAs", "family": "amorphous insulators on silicon, germanium and other cubic channels", "design": {"channel": "GaAs", "host": "Nb", "guest": "Ti", "share": 0.1, "nitrogen": 0}, "what": "one periodic stack of amorphous Nb₀.₉Ti₀.₁O₂.₄₅ and GaAs(001), with two interfaces", "formula": "Ga48Nb34Ti4As40O105", "method": "A stack is periodic, with two abrupt interfaces on GaAs(001), and has no native oxide, interlayer, hydrogen or fixed charge. Both of the channel's faces end in Ga. The insulator has just enough extra anions to take the electrons of the faces' cut bonds. The insulator was melted and quenched between the faces by the learned potential PET-MAD, with every mass set to 25 u, under restraints that keep the channel whole, its back bonds free of anions, the anions apart and the film unpolarised. Then r²SCAN relaxed it for up to about eight steps at one k-point, with the channel's inner planes held, and lined up the two sides by the potentials at their atoms. The insulator's edges are medians over 6 cells of the glass alone, which PET-MAD quenched and r²SCAN relaxed. They are from PBE0 with 1/ε∞ of exact exchange, in one snapshot of PET-MAD's zero-point and 300 K vibrations. The channel's edges are HSE06's at r²SCAN's lattice, with the valence edge raised as spin–orbit coupling raises r²SCAN's. The code is our DFT code, but for the channel's lattice and spin–orbit shift and the glass's ε∞, which are VASP's.", "check_against_measurements": {"summary": "This method failed its check, against internal photoemission from one group on 12 channels and photoemission from seven groups on silicon. Between channels, a change in the insulator's conduction edge over the channel's valence edge was 0.68 eV off (root mean square), where 0.5 was allowed and predicting no change gives 0.70. A change of insulator was 0.69 eV off for electrons, against 0.64, and 0.87 for holes, against 0.92. Without silica, both were about twice as far off as predicting no change. Against internal photoemission, the conduction edges of insulators other than silica lay 0.5 eV too low on silicon, on average, and 0.5 eV too high on germanium. Barriers for holes were 0.7 eV too high on average, and Al₂O₃'s and HfO₂'s on silicon 0.9 to 2.3 eV too high. Nine of the alloy channels weren't compared, SiGe among them. The channel's gap, which the barrier for electrons subtracts, is unchecked, as are the density, the permittivity and the bonds.", "properties": {}}, "caveats": ["The potential feels no long-range field, and it sets where the ions near the interface end up, and so the interface's dipole. Melting eight pairs again in r²SCAN moved their mean barriers by up to 0.7 eV, and the standard errors leave that out.", "A stack has a gap if r²SCAN gives it over 0.3 eV at its one k-point. The others are averaged in, and the mean is unsound if they are the majority.", "By our own rule, a cell is partly crystallised if its cations' strongest Bragg peak is over half a perfect crystal's. Glassy ones have 0.15 to 0.4 of it, and some lie between.", "The hybrid's gaps of these glasses can miss those of real films by about 2 eV either way. Silica's is 9.9 eV against a measured 8.9 (Afanas'ev and Stesmans, 2000)."], "this_stack": {"electron_barrier_ev": 1.322, "hole_barrier_ev": 2.845, "r2scan_gap_at_one_k_point_ev": 1.866}, "mean_of_all_stacks": {"electron_barrier_ev": 0.501, "hole_barrier_ev": 3.669, "percent_with_a_gap": 100.0}, "partly_crystallised": false, "strongest_bragg_peak_of_the_cations": 0.235, "mean_atom_of_the_channel_faces": {"bonds_to_insulator_anions": 2.0, "bonds_to_insulator_cations": 0.062, "bonds_along_the_face": 0.0, "share_with_under_four_bonds": 0.062}, "largest_force_left_ev_angstrom": 0.116, "quench_ps": 13.8, "structure_from_learned_potential": {"lattice_angstrom": [[11.336, 0.0, 0.0], [0.0, 11.336, 0.0], [0.0, 0.0, 39.836]], "sites_fractional": [["Ga", 0.9811, 0.9845, 0.3565], ["Ga", 0.219, 0.2291, 0.3509], ["Ga", 0.022, 0.5123, 0.3554], ["Ga", 0.2153, 0.7077, 0.3463], ["Ga", 0.4992, 0.0208, 0.3614], ["Ga", 0.726, 0.2154, 0.3529], ["Ga", 0.5408, 0.5328, 0.3609], ["Ga", 0.7546, 0.7516, 0.3548], ["As", 0.1218, 0.3763, 0.3177], ["As", 0.375, 0.1258, 0.3211], ["As", 0.1196, 0.8729, 0.3205], ["As", 0.3877, 0.6203, 0.3217], ["As", 0.6244, 0.3764, 0.3236], ["As", 0.8687, 0.1129, 0.3185], ["As", 0.6152, 0.8784, 0.3241], ["As", 0.8755, 0.6199, 0.3207], ["Ga", 0.9949, 0.2466, 0.2844], ["Ga", 0.25, 0.9979, 0.2853], ["Ga", 0.9961, 0.7466, 0.2845], ["Ga", 0.2545, 0.4986, 0.2845], ["Ga", 0.499, 0.2535, 0.2856], ["Ga", 0.7413, 0.9925, 0.2846], ["Ga", 0.4995, 0.7536, 0.2854], ["Ga", 0.7502, 0.4966, 0.2854], ["As", 0.125, 0.125, 0.249], ["As", 0.375, 0.375, 0.249], ["As", 0.125, 0.625, 0.249], ["As", 0.375, 0.875, 0.249], ["As", 0.625, 0.125, 0.249], ["As", 0.875, 0.375, 0.249], ["As", 0.625, 0.625, 0.249], ["As", 0.875, 0.875, 0.249], ["Ga", 0.0, 0.0, 0.2134], ["Ga", 0.25, 0.25, 0.2134], ["Ga", 0.0, 0.5, 0.2134], ["Ga", 0.25, 0.75, 0.2134], ["Ga", 0.5, 0.0, 0.2134], ["Ga", 0.75, 0.25, 0.2134], ["Ga", 0.5, 0.5, 0.2134], ["Ga", 0.75, 0.75, 0.2134], ["As", 0.125, 0.375, 0.1779], ["As", 0.375, 0.125, 0.1779], ["As", 0.125, 0.875, 0.1779], ["As", 0.375, 0.625, 0.1779], ["As", 0.625, 0.375, 0.1779], ["As", 0.875, 0.125, 0.1779], ["As", 0.625, 0.875, 0.1779], ["As", 0.875, 0.625, 0.1779], ["Ga", 0.0, 0.25, 0.1423], ["Ga", 0.25, 0.0, 0.1423], ["Ga", 0.0, 0.75, 0.1423], ["Ga", 0.25, 0.5, 0.1423], ["Ga", 0.5, 0.25, 0.1423], ["Ga", 0.75, 0.0, 0.1423], ["Ga", 0.5, 0.75, 0.1423], ["Ga", 0.75, 0.5, 0.1423], ["As", 0.125, 0.125, 0.1067], ["As", 0.375, 0.375, 0.1067], ["As", 0.125, 0.625, 0.1067], ["As", 0.375, 0.875, 0.1067], ["As", 0.625, 0.125, 0.1067], ["As", 0.875, 0.375, 0.1067], ["As", 0.625, 0.625, 0.1067], ["As", 0.875, 0.875, 0.1067], ["Ga", 0.9966, 0.0045, 0.0716], ["Ga", 0.2514, 0.2504, 0.0729], ["Ga", 0.996, 0.5039, 0.073], ["Ga", 0.2468, 0.7553, 0.0714], ["Ga", 0.5002, 0.0024, 0.0712], ["Ga", 0.7483, 0.2515, 0.0674], ["Ga", 0.507, 0.4939, 0.0696], ["Ga", 0.7437, 0.7548, 0.0719], ["As", 0.1241, 0.3784, 0.0406], ["As", 0.3795, 0.134, 0.0363], ["As", 0.1161, 0.8787, 0.0353], ["As", 0.3811, 0.6334, 0.0391], ["As", 0.6246, 0.3729, 0.027], ["As", 0.8774, 0.1215, 0.0327], ["As", 0.6205, 0.8795, 0.0352], ["As", 0.8686, 0.626, 0.0391], ["Ga", 0.0181, 0.2498, 0.003], ["Ga", 0.226, 0.0314, 0.0067], ["Ga", 0.9652, 0.7673, 0.0033], ["Ga", 0.2651, 0.4925, 0.0101], ["Ga", 0.4591, 0.2712, 0.9923], ["Ga", 0.7664, 0.9724, 0.9984], ["Ga", 0.5129, 0.7365, 0.0004], ["Ga", 0.7341, 0.5377, 0.9979], ["Nb", 0.3221, 0.8675, 0.9366], ["O", 0.6342, 0.655, 0.9814], ["O", 0.5003, 0.758, 0.8614], ["O", 0.4096, 0.0149, 0.7195], ["O", 0.9944, 0.9136, 0.738], ["Nb", 0.111, 0.1432, 0.4127], ["O", 0.1759, 0.9904, 0.7002], ["O", 0.2389, 0.7504, 0.851], ["Nb", 0.3129, 0.1192, 0.8121], ["O", 0.08, 0.1103, 0.9224], ["Nb", 0.5206, 0.1817, 0.7491], ["O", 0.2837, 0.5689, 0.9115], ["Nb", 0.4037, 0.9014, 0.7599], ["O", 0.962, 0.182, 0.8453], ["O", 0.5998, 0.5664, 0.4533], ["O", 0.8251, 0.5719, 0.9587], ["O", 0.2144, 0.6327, 0.791], ["O", 0.3, 0.1245, 0.9], ["O", 0.2764, 0.873, 0.6261], ["O", 0.8534, 0.4902, 0.449], ["Nb", 0.8843, 0.8799, 0.4252], ["O", 0.4673, 0.9796, 0.5552], ["Nb", 0.9587, 0.126, 0.8889], ["Nb", 0.4454, 0.2058, 0.8875], ["O", 0.8166, 0.0548, 0.7602], ["O", 0.9913, 0.0056, 0.404], ["O", 0.9596, 0.2965, 0.904], ["O", 0.5171, 0.7164, 0.5095], ["O", 0.1357, 0.3466, 0.7747], ["O", 0.6289, 0.1247, 0.7171], ["O", 0.4061, 0.2271, 0.95], ["O", 0.7049, 0.0577, 0.9638], ["O", 0.9753, 0.9598, 0.8769], ["O", 0.4041, 0.2456, 0.7179], ["O", 0.8845, 0.3036, 0.7861], ["Nb", 0.8726, 0.3489, 0.4217], ["O", 0.1857, 0.7885, 0.9245], ["O", 0.0882, 0.6559, 0.731], ["Nb", 0.8659, 0.8459, 0.8613], ["O", 0.0331, 0.1144, 0.784], ["O", 0.6051, 0.6767, 0.8049], ["O", 0.0854, 0.8633, 0.801], ["O", 0.389, 0.8917, 0.8971], ["O", 0.2275, 0.0436, 0.5728], ["O", 0.884, 0.503, 0.7414], ["O", 0.7479, 0.2536, 0.453], ["Nb", 0.7518, 0.7147, 0.9384], ["O", 0.3695, 0.3532, 0.8922], ["O", 0.1872, 0.2312, 0.7155], ["O", 0.9647, 0.8071, 0.6767], ["O", 0.6557, 0.6396, 0.379], ["Nb", 0.1127, 0.7235, 0.8201], ["O", 0.8049, 0.2917, 0.7245], ["O", 0.9787, 0.6301, 0.7953], ["O", 0.4384, 0.3541, 0.4593], ["O", 0.8436, 0.8405, 0.9807], ["O", 0.3785, 0.4119, 0.9856], ["Ti", 0.2344, 0.6396, 0.7466], ["O", 0.2224, 0.0592, 0.4381], ["O", 0.4108, 0.8591, 0.4566], ["O", 0.5333, 0.1081, 0.4458], ["O", 0.7285, 0.4337, 0.4004], ["Nb", 0.8889, 0.5386, 0.8403], ["O", 0.5131, 0.4683, 0.9318], ["O", 0.0503, 0.6932, 0.9712], ["O", 0.7309, 0.9168, 0.8769], ["O", 0.6226, 0.2995, 0.7666], ["O", 0.9589, 0.3528, 0.9718], ["Ti", 0.7879, 0.1304, 0.7212], ["Nb", 0.6515, 0.6889, 0.7607], ["Nb", 0.3429, 0.4385, 0.9336], ["O", 0.1047, 0.1134, 0.3631], ["O", 0.2166, 0.2571, 0.3971], ["Nb", 0.6398, 0.4383, 0.9025], ["O", 0.7804, 0.6923, 0.8482], ["O", 0.8159, 0.4771, 0.8798], ["O", 0.295, 0.4897, 0.7352], ["Nb", 0.4469, 0.495, 0.4442], ["O", 0.1262, 0.6183, 0.3723], ["O", 0.4131, 0.9893, 0.3991], ["Nb", 0.9531, 0.9771, 0.7784], ["O", 0.9955, 0.6942, 0.8545], ["O", 0.0207, 0.5378, 0.916], ["O", 0.1454, 0.1598, 0.9871], ["O", 0.7659, 0.9967, 0.439], ["O", 0.6178, 0.1201, 0.3789], ["O", 0.3101, 0.7822, 0.7406], ["O", 0.0004, 0.239, 0.4355], ["O", 0.292, 0.8259, 0.5234], ["O", 0.5482, 0.8052, 0.7451], ["Nb", 0.2162, 0.009, 0.6211], ["Nb", 0.6786, 0.0054, 0.9196], ["O", 0.2161, 0.5349, 0.9678], ["O", 0.3404, 0.6002, 0.4677], ["Nb", 0.0277, 0.2754, 0.808], ["Nb", 0.9092, 0.4142, 0.9311], ["Nb", 0.6862, 0.1354, 0.4281], ["O", 0.4499, 0.4935, 0.3972], ["O", 0.3656, 0.2564, 0.7791], ["Nb", 0.3847, 0.7429, 0.4912], ["O", 0.0073, 0.4214, 0.834], ["O", 0.5736, 0.4994, 0.8587], ["Nb", 0.2664, 0.3308, 0.7462], ["Nb", 0.2235, 0.1714, 0.9393], ["O", 0.8666, 0.7648, 0.9107], ["O", 0.3038, 0.1144, 0.6518], ["O", 0.5039, 0.0575, 0.7787], ["O", 0.3017, 0.992, 0.8424], ["O", 0.6525, 0.5333, 0.747], ["O", 0.8765, 0.0553, 0.69], ["O", 0.1877, 0.2066, 0.8254], ["O", 0.5983, 0.2893, 0.8891], ["Nb", 0.7687, 0.3937, 0.7604], ["O", 0.3543, 0.0543, 0.4939], ["O", 0.986, 0.8469, 0.4555], ["O", 0.8667, 0.9013, 0.8166], ["O", 0.6624, 0.632, 0.9052], ["O", 0.4123, 0.7827, 0.9664], ["O", 0.2811, 0.0179, 0.7752], ["O", 0.2806, 0.0056, 0.9618], ["Nb", 0.2899, 0.1042, 0.6986], ["Nb", 0.134, 0.6297, 0.9364], ["O", 0.5407, 0.0725, 0.9072], ["Ti", 0.3639, 0.8463, 0.8491], ["O", 0.8017, 0.7267, 0.4247], ["Nb", 0.0077, 0.9474, 0.6864], ["Nb", 0.7317, 0.5737, 0.4257], ["O", 0.7459, 0.3773, 0.9355], ["Nb", 0.6156, 0.654, 0.853], ["O", 0.8684, 0.8567, 0.3729], ["O", 0.2001, 0.3306, 0.9361], ["Ti", 0.9432, 0.6421, 0.7513], ["O", 0.7861, 0.4917, 0.8079], ["Nb", 0.3311, 0.9853, 0.5377], ["O", 0.6489, 0.8511, 0.9375], ["O", 0.806, 0.7382, 0.7531], ["O", 0.4105, 0.8428, 0.8035], ["O", 0.9647, 0.4177, 0.3892], ["O", 0.8072, 0.1095, 0.9045], ["O", 0.8034, 0.2168, 0.394], ["Nb", 0.3873, 0.0184, 0.446], ["O", 0.4414, 0.1794, 0.8426], ["O", 0.0662, 0.0029, 0.641]]}, "structure_after_r2scan": {"lattice_angstrom": [[11.336, 0.0, 0.0], [0.0, 11.336, 0.0], [0.0, 0.0, 39.836]], "sites_fractional": [["Ga", 0.9837, 0.9893, 0.3559], ["Ga", 0.22, 0.2317, 0.3507], ["Ga", 0.0249, 0.5149, 0.3552], ["Ga", 0.2173, 0.7131, 0.3461], ["Ga", 0.5015, 0.0255, 0.36], ["Ga", 0.7286, 0.2209, 0.3522], ["Ga", 0.5378, 0.5346, 0.3585], ["Ga", 0.7542, 0.7532, 0.3549], ["As", 0.1234, 0.3784, 0.3175], ["As", 0.3754, 0.1296, 0.3205], ["As", 0.1209, 0.876, 0.32], ["As", 0.3868, 0.6241, 0.3205], ["As", 0.6253, 0.3782, 0.3226], ["As", 0.8697, 0.1164, 0.3181], ["As", 0.6168, 0.881, 0.3238], ["As", 0.8763, 0.6215, 0.3211], ["Ga", 0.9965, 0.2483, 0.2843], ["Ga", 0.2516, 0.9999, 0.2851], ["Ga", 0.997, 0.7473, 0.2846], ["Ga", 0.2548, 0.5001, 0.2841], ["Ga", 0.5007, 0.2548, 0.2851], ["Ga", 0.7431, 0.9942, 0.2844], ["Ga", 0.5016, 0.7558, 0.285], ["Ga", 0.7519, 0.4983, 0.2853], ["As", 0.125, 0.125, 0.249], ["As", 0.375, 0.375, 0.249], ["As", 0.125, 0.625, 0.249], ["As", 0.375, 0.875, 0.249], ["As", 0.625, 0.125, 0.249], ["As", 0.875, 0.375, 0.249], ["As", 0.625, 0.625, 0.249], ["As", 0.875, 0.875, 0.249], ["Ga", 0.0, 0.0, 0.2134], ["Ga", 0.25, 0.25, 0.2134], ["Ga", 0.0, 0.5, 0.2134], ["Ga", 0.25, 0.75, 0.2134], ["Ga", 0.5, 0.0, 0.2134], ["Ga", 0.75, 0.25, 0.2134], ["Ga", 0.5, 0.5, 0.2134], ["Ga", 0.75, 0.75, 0.2134], ["As", 0.125, 0.375, 0.1779], ["As", 0.375, 0.125, 0.1779], ["As", 0.125, 0.875, 0.1779], ["As", 0.375, 0.625, 0.1779], ["As", 0.625, 0.375, 0.1779], ["As", 0.875, 0.125, 0.1779], ["As", 0.625, 0.875, 0.1779], ["As", 0.875, 0.625, 0.1779], ["Ga", 0.0, 0.25, 0.1423], ["Ga", 0.25, 0.0, 0.1423], ["Ga", 0.0, 0.75, 0.1423], ["Ga", 0.25, 0.5, 0.1423], ["Ga", 0.5, 0.25, 0.1423], ["Ga", 0.75, 0.0, 0.1423], ["Ga", 0.5, 0.75, 0.1423], ["Ga", 0.75, 0.5, 0.1423], ["As", 0.125, 0.125, 0.1067], ["As", 0.375, 0.375, 0.1067], ["As", 0.125, 0.625, 0.1067], ["As", 0.375, 0.875, 0.1067], ["As", 0.625, 0.125, 0.1067], ["As", 0.875, 0.375, 0.1067], ["As", 0.625, 0.625, 0.1067], ["As", 0.875, 0.875, 0.1067], ["Ga", 0.9975, 0.0025, 0.071], ["Ga", 0.2515, 0.249, 0.073], ["Ga", 0.9995, 0.5006, 0.0724], ["Ga", 0.2491, 0.7518, 0.0711], ["Ga", 0.5023, 0.9996, 0.0713], ["Ga", 0.7512, 0.2482, 0.0674], ["Ga", 0.5076, 0.4935, 0.0699], ["Ga", 0.7454, 0.7526, 0.0715], ["As", 0.1275, 0.3752, 0.0389], ["As", 0.3778, 0.1284, 0.0374], ["As", 0.117, 0.8735, 0.0348], ["As", 0.3829, 0.6295, 0.0378], ["As", 0.6275, 0.3718, 0.0279], ["As", 0.8785, 0.1175, 0.0312], ["As", 0.6209, 0.8752, 0.0343], ["As", 0.8704, 0.6227, 0.0387], ["Ga", 0.0258, 0.2412, 0.0016], ["Ga", 0.2287, 0.0234, 0.0059], ["Ga", 0.9666, 0.763, 0.0024], ["Ga", 0.2718, 0.4855, 0.0079], ["Ga", 0.4626, 0.2677, 0.996], ["Ga", 0.7657, 0.9667, 0.997], ["Ga", 0.5172, 0.7297, 0.9988], ["Ga", 0.7384, 0.5325, 0.9973], ["Nb", 0.3238, 0.8518, 0.9351], ["O", 0.6416, 0.6511, 0.9805], ["O", 0.517, 0.7602, 0.8589], ["O", 0.4191, 0.9953, 0.7168], ["O", 0.0068, 0.8992, 0.7335], ["Nb", 0.1106, 0.1444, 0.4124], ["O", 0.1884, 0.9652, 0.6946], ["O", 0.2502, 0.7416, 0.8476], ["Nb", 0.3297, 0.102, 0.8049], ["O", 0.1048, 0.0911, 0.92], ["Nb", 0.5233, 0.1666, 0.7442], ["O", 0.2822, 0.5603, 0.9083], ["Nb", 0.4105, 0.8764, 0.7556], ["O", 0.991, 0.1631, 0.8458], ["O", 0.5941, 0.5527, 0.4492], ["O", 0.8293, 0.5623, 0.9579], ["O", 0.2254, 0.6067, 0.7874], ["O", 0.3207, 0.1208, 0.8985], ["O", 0.2725, 0.8541, 0.6197], ["O", 0.8503, 0.4935, 0.4475], ["Nb", 0.8833, 0.8804, 0.4233], ["O", 0.4699, 0.9636, 0.5529], ["Nb", 0.9834, 0.1015, 0.8896], ["Nb", 0.4598, 0.1966, 0.8799], ["O", 0.8195, 0.0233, 0.7574], ["O", 0.993, 0.0081, 0.4032], ["O", 0.9629, 0.2734, 0.9041], ["O", 0.5184, 0.7116, 0.5035], ["O", 0.1349, 0.3239, 0.7691], ["O", 0.6351, 0.1048, 0.7143], ["O", 0.4084, 0.1939, 0.9574], ["O", 0.6959, 0.0458, 0.9619], ["O", 0.9936, 0.9377, 0.8748], ["O", 0.4086, 0.2257, 0.712], ["O", 0.8876, 0.279, 0.7863], ["Nb", 0.8758, 0.3521, 0.4211], ["O", 0.1855, 0.7757, 0.9227], ["O", 0.0913, 0.6359, 0.7284], ["Nb", 0.8798, 0.8289, 0.8593], ["O", 0.0337, 0.0919, 0.7821], ["O", 0.6223, 0.6676, 0.8036], ["O", 0.0945, 0.8344, 0.7954], ["O", 0.3897, 0.881, 0.8956], ["O", 0.2311, 0.0338, 0.5696], ["O", 0.8888, 0.4779, 0.7396], ["O", 0.7452, 0.2605, 0.4508], ["Nb", 0.7646, 0.7068, 0.9378], ["O", 0.3818, 0.3408, 0.8916], ["O", 0.1909, 0.2027, 0.7104], ["O", 0.9763, 0.7929, 0.6709], ["O", 0.6493, 0.6416, 0.3773], ["Nb", 0.1275, 0.7006, 0.8171], ["O", 0.8156, 0.2663, 0.724], ["O", 0.9892, 0.6027, 0.7934], ["O", 0.4251, 0.3429, 0.4544], ["O", 0.8451, 0.8348, 0.9787], ["O", 0.3847, 0.4046, 0.9828], ["Ti", 0.2382, 0.6169, 0.7428], ["O", 0.2233, 0.0602, 0.4374], ["O", 0.4076, 0.8564, 0.4523], ["O", 0.5366, 0.1048, 0.4443], ["O", 0.7363, 0.439, 0.3966], ["Nb", 0.9006, 0.5176, 0.8386], ["O", 0.518, 0.4637, 0.9294], ["O", 0.0466, 0.6829, 0.9699], ["O", 0.7463, 0.9011, 0.8739], ["O", 0.6256, 0.2828, 0.7624], ["O", 0.9643, 0.343, 0.9703], ["Ti", 0.7949, 0.1059, 0.7193], ["Nb", 0.6613, 0.6723, 0.7591], ["Nb", 0.3472, 0.4357, 0.9303], ["O", 0.1066, 0.116, 0.3625], ["O", 0.2157, 0.2588, 0.3967], ["Nb", 0.6479, 0.4332, 0.9012], ["O", 0.7962, 0.6734, 0.8468], ["O", 0.8251, 0.4591, 0.8783], ["O", 0.2926, 0.4692, 0.7287], ["Nb", 0.4399, 0.485, 0.4404], ["O", 0.128, 0.6228, 0.3715], ["O", 0.413, 0.9939, 0.3971], ["Nb", 0.9614, 0.9518, 0.7748], ["O", 0.0123, 0.6699, 0.8515], ["O", 0.0243, 0.5205, 0.9146], ["O", 0.1513, 0.1507, 0.9852], ["O", 0.7698, 0.0013, 0.4373], ["O", 0.6204, 0.1246, 0.3777], ["O", 0.3164, 0.7591, 0.7365], ["O", 0.0004, 0.2412, 0.4353], ["O", 0.2927, 0.8167, 0.5196], ["O", 0.556, 0.7892, 0.7428], ["Nb", 0.2197, 0.9944, 0.6168], ["Nb", 0.6877, 0.995, 0.9173], ["O", 0.2218, 0.5316, 0.9659], ["O", 0.3376, 0.594, 0.4637], ["Nb", 0.039, 0.2509, 0.8066], ["Nb", 0.9144, 0.3965, 0.929], ["Nb", 0.6874, 0.1383, 0.4265], ["O", 0.4448, 0.4861, 0.3935], ["O", 0.3682, 0.2452, 0.7727], ["Nb", 0.3837, 0.7372, 0.4862], ["O", 0.017, 0.3992, 0.8316], ["O", 0.5815, 0.4972, 0.8568], ["Nb", 0.2636, 0.3106, 0.7404], ["Nb", 0.2527, 0.1615, 0.9399], ["O", 0.8805, 0.7495, 0.9093], ["O", 0.3178, 0.0921, 0.6472], ["O", 0.4995, 0.0509, 0.7767], ["O", 0.3295, 0.9872, 0.8393], ["O", 0.6599, 0.5173, 0.7469], ["O", 0.8817, 0.0353, 0.6873], ["O", 0.2019, 0.1896, 0.8183], ["O", 0.6063, 0.2864, 0.8856], ["Nb", 0.7784, 0.3688, 0.7599], ["O", 0.3611, 0.049, 0.4924], ["O", 0.9875, 0.8415, 0.4521], ["O", 0.8801, 0.878, 0.8141], ["O", 0.6748, 0.6224, 0.9036], ["O", 0.4168, 0.7652, 0.9636], ["O", 0.2837, 0.9966, 0.7712], ["O", 0.2837, 0.9858, 0.9618], ["Nb", 0.3004, 0.0813, 0.6937], ["Nb", 0.1313, 0.6204, 0.9355], ["O", 0.5568, 0.0655, 0.8992], ["Ti", 0.3765, 0.8373, 0.8469], ["O", 0.7952, 0.7296, 0.4218], ["Nb", 0.0167, 0.9323, 0.6817], ["Nb", 0.7286, 0.5741, 0.4232], ["O", 0.7485, 0.3679, 0.9345], ["Nb", 0.6295, 0.6493, 0.8524], ["O", 0.8713, 0.8589, 0.3716], ["O", 0.2155, 0.3192, 0.9352], ["Ti", 0.9498, 0.6168, 0.7502], ["O", 0.7971, 0.4699, 0.8064], ["Nb", 0.3345, 0.9735, 0.5348], ["O", 0.6574, 0.8396, 0.9333], ["O", 0.8177, 0.7179, 0.7513], ["O", 0.4146, 0.825, 0.7997], ["O", 0.9715, 0.42, 0.3893], ["O", 0.8322, 0.0774, 0.9074], ["O", 0.8082, 0.2205, 0.3929], ["Nb", 0.3884, 0.0183, 0.4441], ["O", 0.4538, 0.1839, 0.8352], ["O", 0.0697, 0.9944, 0.637]]}, "definitions": "The barrier for holes is the channel's valence edge less the insulator's, and that for electrons is the insulator's conduction edge less the channel's. By our own rule, the glass's valence edge passes over one filled level for every 20 anions, which in oxides usually puts it 0.2 to 0.7 eV under the highest, and with nitrogen can put it further. Its conduction edge passes over up to as many empty levels that are spread over fewer than ten atoms.", "run_times": ["r²SCAN and HSE06 on the channel's crystal in our DFT code (8 atoms): 46 s on 16 vCPUs (Intel Xeon).", "melt, quench and vibrations of the glass with PET-MAD, 6 runs (100 atoms): 1,045 to 1,788 s each on 4 vCPUs (Intel Xeon).", "r²SCAN relaxation of the glass in our DFT code, 6 runs (100 atoms): 202 to 709 s each on 16 vCPUs (AMD EPYC, Intel Xeon).", "levels of the glass in our DFT code, once with HSE06 and twice with dielectric-dependent PBE0, 6 runs (100 atoms): 362 to 829 s each on 16 vCPUs (AMD EPYC, Intel Xeon).", "melt and quench of the insulator on the channel with PET-MAD, 10 runs (231 atoms): 1,111 to 4,476 s each on 16 vCPUs (AMD EPYC).", "r²SCAN relaxation of the stack in our DFT code, 10 runs (231 atoms): 419 to 980 s each on 16 vCPUs (AMD EPYC, Intel Xeon)."]}